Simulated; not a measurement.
{"formula": "SnO", "space_group": "Pmn2_1", "property": "quasiparticle band gap", "method": {"name": "G₀W₀ from r²SCAN, without phonons or spin–orbit coupling, but for the values that name the coupling", "program": "dft", "known_error": "In our tests on 25 oxides such as SnO₂, CaO and LaAlO₃, G₀W₀ from r²SCAN missed 12 measured band gaps by 0.4 eV on average, either way, and lay 0.3 above 13 edges of absorption."}, "notes": ["For the gap with spin–orbit coupling, each band edge is moved as the coupling moves it in r²SCAN.", "The DFT code gives the quasiparticle levels, and our own scripts extrapolate them in plane waves and k-points and interpolate them onto a denser mesh of k-points.", "Coordinates of k are in the reciprocal axes of the conventional cell.", "The remaining notes are on the crystal's structure and ground state.", "A real form can lie above another if it is made at high pressure or temperature. DFT can also misrank two forms, as r²SCAN puts rutile above anatase, and hcp Co above bcc."], "caution": "The crystal's structure or ground state is in some doubt; see the notes after the results.", "values": {"band_gap_eV": 2.47, "gap_type": "indirect", "valence_top_at": "Γ", "conduction_bottom_at": "near k = (0.4, 0.5, 0.01)", "least_direct_gap_eV": 3.23, "least_direct_gap_at": "near k = (0.39, 0.5, 0.01)", "numerical_error_eV": 0.07, "quasiparticle_weight_at_valence_top": 0.76, "quasiparticle_weight_at_conduction_bottom": 0.8, "gap_between_the_same_states_in_r²SCAN_eV": 1.69, "gap_between_the_same_states_with_bare_exchange_eV": 7.3, "band_gap_with_spin_orbit_eV": 2.39, "least_direct_gap_with_spin_orbit_eV": 3.14}, "measured": ["Measured on SnO (P4/nmm): band gap 0.7 eV (indirect, optical absorption).", "Measured on SnO (P4/nmm): band gap 0.7 eV.", "Measured on SnO (P4/nmm): smallest direct gap 2.27 eV."], "structure": {"cell": {"a": 3.303, "b": 5.757, "c": 4.001}, "sites": [["Sn", "2a", 0, 0.2295, 0], ["O", "2a", 0, 0.8936, 0.2156]], "relaxed_in": "r²SCAN+rVV10", "starting_structure": "a calculated one from the Materials Project"}, "ground_state": {"method": "r²SCAN+rVV10", "program": "dft", "energy_above_hull_meV_per_atom": 130, "band_gap_eV": 1.66, "band_gap_with_spin_orbit_eV": 1.58, "magnetic_order": "none"}, "notes_on_the_results": {"notes": ["G₀W₀ starts from r²SCAN without rVV10, whose gap on this structure is 1.69 eV.", "On 64 k-points, with the screening and the empty bands cut off at 100 eV, G₀W₀'s gap is an unconverged 2.19 eV. Extrapolating the mesh, from 32 and 64 points, changes that by −0.01 eV. Extrapolating the basis, by runs with harder PAW files and cutoffs of up to 400 eV on a coarser mesh, and by a remainder that is fitted to higher cutoffs in small cells, changes it by +0.30 eV. An edge lies between the mesh's points, where the correction is interpolated. The numerical error is about ±0.07 eV, mostly from the basis.", "The remaining notes are on the crystal's structure and ground state.", "Another structure of this formula, a measured one (COD 1100021) in space group P4/nmm, lies 91 meV per atom below the crystal."]}, "run_times": {"this_property": ["G₀W₀@r²SCAN quasiparticle energies with their ground state, 6 runs (4 atoms): from 9 s (8 k-points, 193 bands, 100 eV screening cutoff) to 1.8 min (8 k-points, 1,410 bands, 400 eV screening cutoff) on 4 vCPUs, summing to 3.6 min.", "r²SCAN+rVV10 single point with band energies, 2 runs (4 atoms, 120 k-points): 5 s (bands at 2 k-points) and 8 s (bands at 16 k-points) on 4 vCPUs (Intel Xeon).", "r²SCAN single point, 2 runs (4 atoms): 3 s (120 k-points) and 7 s (490 k-points) on 4 vCPUs (Intel Xeon 6975P-C).", "r²SCAN single point with band energies, 4 runs (4 atoms, 120 k-points): from 3 s (bands at 20 k-points) to 8 s (bands at 151 k-points) on 4 vCPUs, summing to 20 s.", "r²SCAN+SOC single point with band energies (4 atoms, 120 k-points, with a search for the band edges over many further k-points): 15 s on 4 vCPUs (Intel Xeon 6975P-C).", "Together these used 18 vCPU-minutes."]}}